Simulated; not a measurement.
{"formula": "KYbPS4", "space_group": "Pnma", "property": "Bader charges", "method": {"name": "r²SCAN+rVV10, with Bader's analysis of the density", "program": "our DFT code", "known_error": "In our tests on over 100 crystals, our DFT code's and VASP's mean charges of an element differed by 0.01 e in the median, and by about 0.3 e at most, in perchlorates, where our DFT code's match a calculation with all the electrons."}, "notes": ["A Bader charge is not an oxidation state: in a salt it's usually smaller, and in an alloy it also counts how the atoms share the space.", "Our own script averages the atoms' charges, and gives any maximum of the density on a bond between two like atoms of a non-metal or metalloid to those atoms.", "The values leave out spin–orbit coupling.", "The remaining notes are on the crystal's structure and ground state.", "r²SCAN binds trivalent Yb too weakly, by about 0.6 eV for each Yb atom beyond its usual error, and divalent YbCl₂ by 0.4, in our tests against measurement.", "r²SCAN puts ytterbium's filled 4f states too high, so the real gap may be much wider than r²SCAN's.", "The ground state's two gaps alone don't show whether spin–orbit coupling has inverted the bands.", "With spin–orbit coupling a gap in r²SCAN+rVV10 is usually too narrow, unless the bands are inverted, so it needn't be nearer the real one than the gap without."], "values": {"mean_charges_e": {"K": 0.85, "Yb": 1.58, "P": 1.53, "S": -0.99}, "mean_basin_volumes_Å3": {"K": 21.7, "Yb": 16.1, "P": 9.9, "S": 30.0}}, "structure": {"cell": {"a": 16.272, "b": 6.533, "c": 6.325}, "sites": [["K", "4c", 0.2154, 0.25, 0.0299], ["Yb", "4c", 0.4762, 0.25, 0.2073], ["P", "4c", 0.4089, 0.25, 0.7161], ["S", "4c", 0.0299, 0.25, 0.87], ["S", "4c", 0.3332, 0.25, 0.4596], ["S", "8d", 0.1124, 0.5006, 0.4061]], "relaxed_in": "r²SCAN+rVV10", "starting_structure": "a guess, made by putting other elements into another crystal's structure, and relaxing or resizing it with learned potentials"}, "ground_state": {"method": "r²SCAN+rVV10", "program": "our DFT code", "energy_above_hull_meV_per_atom": 11, "magnetic_order": "none"}, "run_times": {"this_property": ["Our DFT code, r²SCAN+rVV10 single point with Bader charges (28 atoms, 60 k-points): 36 s on 16 vCPUs (Intel Xeon)."]}}